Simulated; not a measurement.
{"formula": "Ni2HfAl", "space_group": "Fm-3m", "property": "relaxed structure and ground state", "method": {"name": "PBEsol", "program": "VASP 6.6.1", "in_general": "The crystal is relaxed with density functional theory in VASP, a plane-wave PAW code, using PBEsol, a GGA functional, with spin. DFT starts from a learned potential's guess (PET-MAD or PET-OMat) where that lies near the starting structure, and from the starting structure too where the guess goes far. A few collinear magnetic orders are tried wherever a moment survives, and the relaxation keeps the starting symmetry unless such an order lowers it. All this is at 0 K, for perfectly ordered crystals, without zero-point energy, spin–orbit coupling, a Hubbard U or long-range dispersion forces. VASP gives the energies, forces and stresses, and our own optimiser moves the atoms and the cell, with the stress corrected for the finite cutoff."}, "values": {"volume_Å3_per_atom": 13.64, "density_g_per_cm3": 9.83, "formation_energy_eV_per_atom": -0.648, "band_gap_eV": 0.0, "magnetic_order": "none"}, "structure": {"cell": {"a": 6.02}, "sites": [["Ni", "8c", 0.25, 0.25, 0.25], ["Hf", "4a", 0, 0, 0], ["Al", "4b", 0.5, 0.5, 0.5]], "relaxed_in": "PBEsol", "starting_structure": "a calculated one from the Materials Project", "before_relaxation": {"space_group": "Fm-3m", "cell": {"a": 6.03}, "sites": [["Ni", "8c", 0.25, 0.25, 0.25], ["Hf", "4a", 0, 0, 0], ["Al", "4b", 0.5, 0.5, 0.5]]}}, "notes_on_the_results": {"notes": ["Relaxed Ni₂HfAl: space group Fm-3m, 4 atoms in the primitive cell, 13.64 Å³ per atom, 9.83 g/cm³", "Neighbours: Ni has 4 Al at 2.61 Å, 4 Hf at 2.61 Å and 6 Ni at 3.01 Å. Hf has 8 Ni at 2.61 Å and 6 Al at 3.01 Å. Al has 8 Ni at 2.61 Å and 6 Hf at 3.01 Å.", "Formation energy: −0.648 eV per atom, from ferromagnetic fcc Ni (space group Fm-3m), hcp Hf (space group P6_3/mmc) and fcc Al (space group Fm-3m).", "Magnetism: no moments. No lower state came from starting with parallel spins.", "Band gap (PBEsol): none, so it is a metal. The density of states at the Fermi level, averaged over about 0.1 eV, is 0.69 per eV per atom."]}, "run_times": {"this_calculation": ["VASP, PBEsol single point, 3 runs (4 atoms, light settings): from 11 s (432 k-points) to 30 s (432 k-points, spin-polarised) on 16 vCPUs, summing to 61 s.", "The learned potential PET-OMat, finite-difference Hessian to precondition DFT's relaxation, 2 runs (4 atoms): 9 to 14 s each on 4 vCPUs.", "VASP, PBEsol relaxation, 2 runs (4 atoms): 27 s (7×7×7 k-mesh, 3 steps) and 97 s (2,000 k-points, 6 steps) on 16 vCPUs (Intel Xeon).", "VASP, PBEsol single point with band energies (4 atoms, 9×9×9 k-mesh, bands at 83 k-points): 30 s on 16 vCPUs (Intel Xeon).", "Together these used 59 vCPU-minutes."]}}